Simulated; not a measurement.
{"subject": "Diffusion of Pd along the coincidence interface of Cu(111) with two sheets of graphene", "series": ["Solutes and the host's own atoms diffusing along the coincidence interface of Cu(111) with two sheets of graphene, in which the moving element changes", "Diffusion of Pd along interfaces of Cu (fcc), in which the liner or cap changes"], "method": "Plane-wave PAW r²SCAN+rVV10, at a cutoff of 450 eV, with no spin–orbit coupling, zero-point energy, tunnelling or entropy. The periodic cell has 136 sites and one defect, 8.7 Å from its images. Its size is fixed, as are the atoms at its second interface, 15.5 Å away through the Cu and 6.6 Å on the other side. The sheets were kept from sliding as a whole. The perfect crystal's cell has 108 sites, and meshes that are about as dense. A learned potential proposed the defect's forms and the hops between them, some of several atoms at once, from 4.5 Å into the Cu, where heights are negative, to 1.0 Å beyond the interface. The guest wasn't tried on the sites of the C or inside that, where it may lie lower. An optimiser of ours then relaxed on r²SCAN+rVV10's forces the forms that might be lowest, and the forms and saddles of the lowest routes, aiming at 0.03 eV/Å, on 6 k-points and with a Gaussian smearing of 0.25 eV. Those runs had no spin. Hops in which atoms pass from site to site in a ring round the cell were left out. Each relaxed hop was traced from end to end, in steps that move no atom by more than about 1 Å, so a short one may have no points but its ends and its top. No frequencies were calculated. Each energy is a single point on 36 k-points, with a search for lower electronic states, extrapolated from a smearing of 0.15 eV. There the program solves a few k-points and interpolates to the rest, and the search's trials take a coarser mesh. The other methods are such single points on r²SCAN+rVV10's deciding structures, on 36 k-points, scaled to their own volume of Cu: rev-vdW-DF2 (390 eV, lengths × 1.0138) and RPBE+D4 (390 eV, lengths × 0.998). Lengths, charges and moments are r²SCAN+rVV10's. A route is a chain of hops that carries Pd on without end, at least partly along the named direction, and its migration barrier is its highest point over that defect's lowest form. A guest and its vacancy or extra atom travel together, within about half the cell's width, so routes on which they part are left out. Each activation energy counts from the lowest state in its own cell, so where the interface binds the mover it can have a higher one than the crystal and still carry more. An activation energy adds the cost of forming that defect from the lowest state of Pd in the same cell, with the host's atoms taken from or given to the perfect crystal.", "known_errors": "In random cases without a gap, a second search, twice as hard and on another potential, changed the easiest direction's value by 0.03 eV on average (2% of the mean value), and by over 0.1 eV in 4 of 32, and the other direction's by 0.02 eV on average (1% of the mean value), and by over 0.1 eV in 3 of 32. In tests, mostly of metals' grain boundaries, a new search in a cell of about twice the area changed the easiest direction's value by 0.15 eV on average (8% of the mean value), and by over 0.1 eV in 7 of 12, and the other direction's by 0.13 eV on average (6% of the mean value), and by over 0.1 eV in 3 of 11. One ordered boundary or interface at 0 K isn't a real one, which is more disordered and has many routes.", "lab_check": "This sort missed its lab check, of activation energies along wires' interfaces. Differences between liners or caps were off by 0.39 eV, or 128% of their measured size. Real liners and caps are often amorphous, and ours are crystals.", "clean_interface": {"method": "r²SCAN+rVV10", "surface_cells_of_wire_and_partner": [12, 13], "angle_between_their_shortest_lattice_vectors_deg": 16.1, "wire_strain_percent": 0, "partner_principal_strains_percent": [-1.5, -1.5], "wire_thickness_A": 15.5, "partner_thickness_A": 6.6, "wire_atoms_in_a_full_layer": 12, "wire_atoms_added_at_the_interface": 0, "wires_outer_layers": [{"atoms": 12, "spacing_from_the_partners_first_layer_A": 3.26}], "pairs_across_the_interface": {"Cu-C": {"shortest_A": 3.28}}, "work_of_separation_J_m2": 0.49, "work_of_parting_one_layer_within_the_wire_J_m2": 3.25, "found_by": "learned potentials' searches over translations and the number of the wire's atoms, with the lowest forms relaxed in r²SCAN+rVV10. The orientation and termination were chosen, and the interface was kept sharp."}, "doubts": ["Some of these results are doubtful; see the notes after them."], "in_the_perfect_crystal": [{"defect": "Pd on a site", "searched": {"PET-MAD": {"starts": 5, "forms": 1}, "r²SCAN+rVV10": {"forms": 1}}, "forms": [{"form": "A", "Pd": {"neighbours_A": {"Cu": [2.56, 2.56, 2.56, 2.56, 2.56, 2.56, 2.56, 2.56, 2.56, 2.56, 2.56, 2.56]}, "next_atom_beyond_those_A": 3.56, "Voronoi_volume_A3": 11.9, "from_the_nearest_Cu_site_A": 0.0, "Bader_charge_e": -0.41}, "over_the_lowest_form_eV": {"r²SCAN+rVV10": 0.0}}], "lowest_form_over_the_lowest_state_of_Pd_here_eV": {"r²SCAN+rVV10": 0.0, "rev-vdW-DF2": 0.0, "RPBE+D4": 0.0}}, {"defect": "Pd in place of Cu, with one Cu vacancy", "searched": {"PET-MAD": {"starts": 20, "forms": 6, "paths": 8}, "r²SCAN+rVV10": {"forms": 6, "paths": 2}}, "forms": [{"form": "A", "Pd": {"neighbours_A": {"Cu": [2.52, 2.52, 2.52, 2.52, 2.55, 2.55, 2.58, 2.59, 2.59, 2.59, 2.61]}, "next_atom_beyond_those_A": 3.46, "Voronoi_volume_A3": 12.9, "from_the_nearest_Cu_site_A": 0.09, "Bader_charge_e": -0.39}, "emptiest_Cu_site_before_it_was_emptied": {"neighbours_A": {"Cu": [2.52, 2.52, 2.52, 2.52, 2.52, 2.52, 2.52, 2.52, 2.52, 2.52, 2.52, 2.52]}, "next_atom_beyond_those_A": 3.56, "Voronoi_volume_A3": 11.3}, "nearest_atom_to_that_site_now_A": 2.43, "Pd_to_that_A": 2.43, "over_the_lowest_form_eV": {"r²SCAN+rVV10": 0.0}}, {"form": "B", "Pd": {"neighbours_A": {"Cu": [2.56, 2.56, 2.56, 2.56, 2.56, 2.56, 2.56, 2.56, 2.56, 2.57, 2.57, 2.57]}, "next_atom_beyond_those_A": 3.55, "Voronoi_volume_A3": 11.9, "from_the_nearest_Cu_site_A": 0.01, "Bader_charge_e": -0.41}, "emptiest_Cu_site_before_it_was_emptied": {"neighbours_A": {"Cu": [2.52, 2.52, 2.52, 2.52, 2.52, 2.52, 2.52, 2.52, 2.52, 2.52, 2.52, 2.52]}, "next_atom_beyond_those_A": 3.56, "Voronoi_volume_A3": 11.3}, "nearest_atom_to_that_site_now_A": 2.47, "Pd_to_that_A": 6.65, "over_the_lowest_form_eV": {"r²SCAN+rVV10": 0.02}}, {"form": "C", "Pd": {"neighbours_A": {"Cu": [2.56, 2.56, 2.56, 2.56, 2.56, 2.56, 2.56, 2.56, 2.56, 2.56, 2.56, 2.56]}, "next_atom_beyond_those_A": 3.55, "Voronoi_volume_A3": 11.9, "from_the_nearest_Cu_site_A": 0.01, "Bader_charge_e": -0.42}, "emptiest_Cu_site_before_it_was_emptied": {"neighbours_A": {"Cu": [2.52, 2.52, 2.52, 2.52, 2.52, 2.52, 2.52, 2.52, 2.52, 2.52, 2.52, 2.52]}, "next_atom_beyond_those_A": 3.56, "Voronoi_volume_A3": 11.3}, "nearest_atom_to_that_site_now_A": 2.48, "Pd_to_that_A": 5.62, "over_the_lowest_form_eV": {"r²SCAN+rVV10": 0.04}}], "lowest_form_over_the_lowest_state_of_Pd_here_eV": {"r²SCAN+rVV10": 1.21, "rev-vdW-DF2": 1.1, "RPBE+D4": 1.64}, "main_hops": [{"hop": 1, "between_forms": ["A", "A"], "atoms_that_move_A": [["Pd", 2.34]], "Pd_at_the_top": {"neighbours_A": {"Cu": [2.41, 2.41, 2.41, 2.41, 2.73, 2.73, 2.73, 2.73]}, "next_atom_beyond_those_A": 3.28, "Voronoi_volume_A3": 14.8, "Bader_charge_e": -0.29}, "top_over_its_two_ends_eV": {"r²SCAN+rVV10": [0.97, 0.97]}, "top_over_the_lowest_form_eV": {"r²SCAN+rVV10": 0.97}}], "lowest_route_in_any_direction": {"hops_in_a_repeat": 5, "repeat_A": 2.52, "highest_hop": 1, "migration_barrier_eV": {"r²SCAN+rVV10": 0.97, "rev-vdW-DF2": 0.89, "RPBE+D4": 0.91}}}, {"defect": "Pd as an interstitial, or on a site beside an interstitial Cu atom", "not_calculated": "The learned potential put this defect's forms, and any routes that it found, over 1 eV above another's."}], "at_the_interface": [{"defect": "Pd on a site", "searched": {"PET-MAD": {"starts": 24, "forms": 8}, "r²SCAN+rVV10": {"forms": 5}}, "forms": [{"form": "A", "Pd": {"height_A": -1.5, "neighbours_A": {"Cu": [2.56, 2.56, 2.56, 2.56, 2.56, 2.56, 2.6, 2.6, 2.6]}, "next_atom_beyond_those_A": 3.14, "Voronoi_volume_A3": 14.8, "from_the_nearest_Cu_site_A": 0.13, "Bader_charge_e": -0.37}, "over_the_lowest_form_eV": {"r²SCAN+rVV10": 0.0}}], "lowest_form_over_the_lowest_state_of_Pd_here_eV": {"r²SCAN+rVV10": 0.0, "rev-vdW-DF2": 0.0, "RPBE+D4": 0.0}}, {"defect": "Pd in place of Cu, with one Cu vacancy", "searched": {"PET-MAD": {"starts": 216, "forms": 184, "paths": 365}, "r²SCAN+rVV10": {"forms": 51, "paths": 22, "further_tops_looked_at": 33}}, "forms": [{"form": "A", "Pd": {"height_A": -1.49, "neighbours_A": {"Cu": [2.55, 2.56, 2.56, 2.58, 2.58, 2.59, 2.59, 2.61]}, "next_atom_beyond_those_A": 3.09, "Voronoi_volume_A3": 16.4, "from_the_nearest_Cu_site_A": 0.14, "Bader_charge_e": -0.34}, "emptiest_Cu_site_before_it_was_emptied": {"height_A": -1.63, "neighbours_A": {"Cu": [2.5, 2.5, 2.5, 2.52, 2.52, 2.52, 2.52, 2.52, 2.52]}, "next_atom_beyond_those_A": 3.43, "Voronoi_volume_A3": 14.2}, "nearest_atom_to_that_site_now_A": 2.43, "Pd_to_that_A": 2.47, "over_the_lowest_form_eV": {"r²SCAN+rVV10": 0.0}}, {"form": "B", "Pd": {"height_A": -1.49, "neighbours_A": {"Cu": [2.55, 2.55, 2.56, 2.58, 2.58, 2.59, 2.59, 2.61]}, "next_atom_beyond_those_A": 3.08, "Voronoi_volume_A3": 16.4, "from_the_nearest_Cu_site_A": 0.15, "Bader_charge_e": -0.34}, "emptiest_Cu_site_before_it_was_emptied": {"height_A": -1.63, "neighbours_A": {"Cu": [2.5, 2.5, 2.5, 2.51, 2.52, 2.52, 2.52, 2.52, 2.52]}, "next_atom_beyond_those_A": 3.35, "Voronoi_volume_A3": 14.2}, "nearest_atom_to_that_site_now_A": 2.44, "Pd_to_that_A": 2.46, "over_the_lowest_form_eV": {"r²SCAN+rVV10": 0.0}}, {"form": "C", "Pd": {"height_A": -1.49, "neighbours_A": {"Cu": [2.55, 2.55, 2.56, 2.58, 2.58, 2.59, 2.59, 2.61]}, "next_atom_beyond_those_A": 3.16, "Voronoi_volume_A3": 16.4, "from_the_nearest_Cu_site_A": 0.15, "Bader_charge_e": -0.34}, "emptiest_Cu_site_before_it_was_emptied": {"height_A": -1.63, "neighbours_A": {"Cu": [2.5, 2.5, 2.5, 2.51, 2.52, 2.52, 2.52, 2.52, 2.52]}, "next_atom_beyond_those_A": 3.28, "Voronoi_volume_A3": 14.2}, "nearest_atom_to_that_site_now_A": 2.44, "Pd_to_that_A": 2.45, "over_the_lowest_form_eV": {"r²SCAN+rVV10": 0.01}}, {"form": "D", "Pd": {"height_A": -1.49, "neighbours_A": {"Cu": [2.55, 2.56, 2.56, 2.57, 2.57, 2.57, 2.61, 2.61, 2.61]}, "next_atom_beyond_those_A": 3.12, "Voronoi_volume_A3": 14.9, "from_the_nearest_Cu_site_A": 0.14, "Bader_charge_e": -0.35}, "emptiest_Cu_site_before_it_was_emptied": {"height_A": -1.63, "neighbours_A": {"Cu": [2.5, 2.5, 2.5, 2.52, 2.52, 2.52, 2.52, 2.52, 2.52]}, "next_atom_beyond_those_A": 3.43, "Voronoi_volume_A3": 14.2}, "nearest_atom_to_that_site_now_A": 2.44, "Pd_to_that_A": 5.02, "over_the_lowest_form_eV": {"r²SCAN+rVV10": 0.05}}], "lowest_form_over_the_lowest_state_of_Pd_here_eV": {"r²SCAN+rVV10": 0.92, "rev-vdW-DF2": 0.83, "RPBE+D4": 1.09}, "main_hops": [{"hop": 1, "between_forms": ["one that isn't listed", "one that isn't listed"], "atoms_that_move_A": [["Pd", 2.43]], "Pd_at_the_top": {"height_A": -1.45, "neighbours_A": {"Cu": [2.39, 2.44, 2.45]}, "next_atom_beyond_those_A": 2.76, "Voronoi_volume_A3": 18.8, "Bader_charge_e": -0.24}, "top_over_the_lowest_form_eV": {"r²SCAN+rVV10": 0.89}}, {"hop": 2, "between_forms": ["one that isn't listed", "one that isn't listed"], "atoms_that_move_A": [["Pd", 2.42]], "Pd_at_the_top": {"height_A": -1.46, "neighbours_A": {"Cu": [2.39, 2.44, 2.44]}, "next_atom_beyond_those_A": 2.75, "Voronoi_volume_A3": 18.8, "Bader_charge_e": -0.24}, "top_over_the_lowest_form_eV": {"r²SCAN+rVV10": 0.9}}, {"hop": 3, "between_forms": ["one that isn't listed", "one that isn't listed"], "atoms_that_move_A": [["Pd", 2.43]], "Pd_at_the_top": {"height_A": -1.45, "neighbours_A": {"Cu": [2.39, 2.44, 2.45]}, "next_atom_beyond_those_A": 2.76, "Voronoi_volume_A3": 18.8, "Bader_charge_e": -0.23}, "top_over_the_lowest_form_eV": {"r²SCAN+rVV10": 0.91}}, {"hop": 4, "between_forms": ["C", "B"], "atoms_that_move_A": [["Pd", 2.4]], "Pd_at_the_top": {"height_A": -1.45, "neighbours_A": {"Cu": [2.39, 2.44, 2.44]}, "next_atom_beyond_those_A": 2.76, "Voronoi_volume_A3": 18.7, "Bader_charge_e": -0.24}, "top_over_its_two_ends_eV": {"r²SCAN+rVV10": [0.9, 0.9]}, "top_over_the_lowest_form_eV": {"r²SCAN+rVV10": 0.91}}], "lowest_route_along_[-101]": {"hops_in_a_repeat": 23, "repeat_A": {"[-101]": 7.55, "[1-21]": 4.36}, "highest_hop": 4, "migration_barrier_eV": {"r²SCAN+rVV10": 0.91, "rev-vdW-DF2": 0.85}}, "lowest_route_along_[1-21]": {"hops_in_a_repeat": 23, "repeat_A": {"[-101]": 7.55, "[1-21]": 4.36}, "highest_hop": 4, "migration_barrier_eV": {"r²SCAN+rVV10": 0.91, "rev-vdW-DF2": 0.85}}}, {"defect": "Pd as an interstitial, or on a site beside an interstitial Cu atom", "searched": {"PET-MAD": {"starts": 151, "forms": 61, "paths": 1021}, "r²SCAN+rVV10": {"forms": 30, "paths": 9, "further_tops_looked_at": 54}}, "forms": [{"form": "A", "Pd": {"height_A": -1.53, "neighbours_A": {"Cu": [2.56, 2.56, 2.57, 2.57, 2.57, 2.57, 2.61, 2.61, 2.64]}, "next_atom_beyond_those_A": 3.14, "Voronoi_volume_A3": 15.3, "from_the_nearest_Cu_site_A": 0.1, "Bader_charge_e": -0.36}, "Cu_atom_farthest_off_a_site": {"height_A": -0.0, "neighbours_A": {"C": [2.24, 2.26, 2.29, 2.33, 2.37, 2.39], "Cu": [2.32, 2.32, 2.37]}, "next_atom_beyond_those_A": 3.14, "Voronoi_volume_A3": 13.0, "from_the_nearest_Cu_site_A": 2.14}, "Pd_to_that_A": 3.14, "host_atoms_well_off_their_sites": 1, "over_the_lowest_form_eV": {"r²SCAN+rVV10": 0.0}}, {"form": "B", "Pd": {"height_A": -0.09, "neighbours_A": {"C": [2.18, 2.3, 2.36, 2.63, 2.69], "Cu": [2.32, 2.38, 2.59, 2.72]}, "next_atom_beyond_those_A": 2.82, "Voronoi_volume_A3": 14.6, "from_the_nearest_Cu_site_A": 1.85, "Bader_charge_e": -0.07}, "over_the_lowest_form_eV": {"r²SCAN+rVV10": 0.74}}, {"form": "C", "Pd": {"height_A": -0.11, "neighbours_A": {"C": [2.14, 2.25, 2.51, 2.73], "Cu": [2.33, 2.36, 2.54]}, "next_atom_beyond_those_A": 2.75, "Voronoi_volume_A3": 14.8, "from_the_nearest_Cu_site_A": 1.92, "Bader_charge_e": -0.08}, "over_the_lowest_form_eV": {"r²SCAN+rVV10": 0.74}}], "lowest_form_over_the_lowest_state_of_Pd_here_eV": {"r²SCAN+rVV10": 0.99, "rev-vdW-DF2": 0.92, "RPBE+D4": 1.58}, "main_hops": [{"hop": 1, "between_forms": ["C", "C"], "atoms_that_move_A": [["Pd", 0.91]], "Pd_at_the_top": {"height_A": -0.11, "neighbours_A": {"C": [2.14, 2.25, 2.51, 2.73], "Cu": [2.33, 2.36, 2.54]}, "next_atom_beyond_those_A": 2.75, "Voronoi_volume_A3": 14.8, "Bader_charge_e": -0.08}, "top": "Its higher end, as no barrier was found between the two.", "top_over_its_two_ends_eV": {"r²SCAN+rVV10": [0.0, 0.0]}, "top_over_the_lowest_form_eV": {"r²SCAN+rVV10": 0.74}}, {"hop": 2, "between_forms": ["one that isn't listed", "B"], "atoms_that_move_A": [["Pd", 1.5]], "Pd_at_the_top": {"height_A": -0.11, "neighbours_A": {"C": [2.16, 2.21, 2.61, 2.71, 2.73], "Cu": [2.35, 2.38, 2.42]}, "next_atom_beyond_those_A": 2.83, "Voronoi_volume_A3": 15.0, "Bader_charge_e": -0.08}, "top_over_the_lowest_form_eV": {"r²SCAN+rVV10": 0.75}}, {"hop": 3, "between_forms": ["one that isn't listed", "one that isn't listed"], "atoms_that_move_A": [["Pd", 2.57]], "Pd_at_the_top": {"height_A": -0.11, "neighbours_A": {"C": [2.1, 2.38, 2.45, 2.54], "Cu": [2.36, 2.36, 2.42]}, "next_atom_beyond_those_A": 2.99, "Voronoi_volume_A3": 15.0, "Bader_charge_e": -0.08}, "top_over_the_lowest_form_eV": {"r²SCAN+rVV10": 0.77}}, {"hop": 4, "between_forms": ["B", "C"], "atoms_that_move_A": [["Pd", 2.25]], "Pd_at_the_top": {"height_A": -0.07, "neighbours_A": {"C": [2.21, 2.32, 2.32, 2.58, 2.58, 2.7], "Cu": [2.31, 2.46, 2.48]}, "next_atom_beyond_those_A": 3.01, "Voronoi_volume_A3": 14.5, "Bader_charge_e": -0.06}, "top_over_its_two_ends_eV": {"r²SCAN+rVV10": [0.05, 0.05]}, "top_over_the_lowest_form_eV": {"r²SCAN+rVV10": 0.79}}], "lowest_route_along_[-101]": {"hops_in_a_repeat": 8, "repeat_A": {"[-101]": 7.55, "[1-21]": 4.36}, "highest_hop": 4, "migration_barrier_eV": {"r²SCAN+rVV10": 0.79, "rev-vdW-DF2": 0.67, "RPBE+D4": 0.54}}, "lowest_route_along_[1-21]": {"hops_in_a_repeat": 8, "repeat_A": {"[-101]": 7.55, "[1-21]": 4.36}, "highest_hop": 4, "migration_barrier_eV": {"r²SCAN+rVV10": 0.79, "rev-vdW-DF2": 0.67, "RPBE+D4": 0.54}}}], "result": {"in the perfect crystal": {"carried_in_r²SCAN+rVV10_by": "Pd in place of Cu, with one Cu vacancy", "activation_energy_eV": {"r²SCAN+rVV10": 2.19, "rev-vdW-DF2": 1.98, "RPBE+D4": 2.56}}, "along [-101]": {"carried_in_r²SCAN+rVV10_by": "Pd as an interstitial, or on a site beside an interstitial Cu atom", "activation_energy_eV": {"r²SCAN+rVV10": 1.78, "rev-vdW-DF2": 1.59}}, "along [1-21]": {"carried_in_r²SCAN+rVV10_by": "Pd as an interstitial, or on a site beside an interstitial Cu atom", "activation_energy_eV": {"r²SCAN+rVV10": 1.78, "rev-vdW-DF2": 1.59}}, "segregation_energy_eV_negative_if_bound": {"r²SCAN+rVV10": -0.23, "rev-vdW-DF2": -0.14, "RPBE+D4": -0.37}, "easiest_top_over_the_lowest_state_in_the_perfect_crystal_eV": {"r²SCAN+rVV10": 1.55, "rev-vdW-DF2": 1.45}, "easiest_direction_less_the_perfect_crystal_eV": {"r²SCAN+rVV10": -0.41, "rev-vdW-DF2": -0.39}, "agreement": "The methods agree on the sign. In r²SCAN+rVV10 and rev-vdW-DF2 the activation energy is lower along the interface. They span 0.02 eV, or 5% of the largest.", "with_the_segregation_energy_counted": {"about": "That difference plus the segregation energy is the change in the activation energy of the flux of Pd, while it's dilute and in equilibrium with the perfect crystal. A strongly bound one soon fills its sites, and then gains less.", "easiest_direction_less_the_perfect_crystal_eV": {"r²SCAN+rVV10": -0.64, "rev-vdW-DF2": -0.53}, "agreement": "The methods agree on the sign. In r²SCAN+rVV10 and rev-vdW-DF2 that flux has a lower activation energy along the interface. They span 0.11 eV, or 17% of the largest."}, "log10_rates": {"about": "The common logarithm of (kT/h) exp(−E/kT), per second, with that activation energy as E. The prefactor is assumed, and entropies and correlation are left out, so it may be off by a few powers of ten.", "at_100_C": {"easiest direction": {"r²SCAN+rVV10": -11.2, "rev-vdW-DF2": -8.6, "spread": 2.6}, "perfect crystal": {"r²SCAN+rVV10": -16.7, "rev-vdW-DF2": -13.9, "RPBE+D4": -21.7, "spread": 7.8}}, "at_400_C": {"easiest direction": {"r²SCAN+rVV10": -0.2, "rev-vdW-DF2": 1.2, "spread": 1.4}, "perfect crystal": {"r²SCAN+rVV10": -3.2, "rev-vdW-DF2": -1.7, "RPBE+D4": -6.0, "spread": 4.3}}}}, "structures": {"of": "Pd as an interstitial, or on a site beside an interstitial Cu atom, at the interface, relaxed in r²SCAN+rVV10", "cell_A": [[7.5521, 4.3602, 0.0], [-7.5521, 4.3602, 0.0], [0.0, 0.0, 22.0995]], "interface_at_z_A": 11.05, "symbols": "C C C C C C C C C C C C C C C C C C C C C C C C C C Cu Cu Cu Cu Cu Cu Cu Cu Cu Cu Cu Cu C C C C C C C C C C C C C C C C C C C C C C C C C C Cu Cu Cu Cu Cu Cu Cu Cu Cu Cu Cu Cu Cu Cu Cu Cu Cu Cu Cu Cu Cu Cu Cu Cu Cu Cu Cu Cu Cu Cu Cu Cu Cu Cu Cu Cu Cu Cu Cu Cu Cu Cu Cu Cu Cu Cu Cu Cu Cu Cu Cu Cu Cu Cu Cu Cu Cu Cu Cu Cu Cu Cu Cu Cu Cu Cu Cu Cu Cu Cu Cu Cu Pd", "lowest_form_A": [[5.22, 5.0, 16.0], [4.83, 3.66, 16.0], [2.9, 5.67, 15.99], [2.51, 4.33, 15.99], [3.48, 3.32, 15.99], [3.09, 1.98, 15.99], [0.57, 6.34, 15.98], [0.19, 5.0, 15.98], [1.15, 3.99, 15.98], [0.77, 2.65, 15.99], [1.73, 1.64, 15.99], [1.35, 0.3, 15.99], [5.8, 2.65, 15.99], [5.41, 1.31, 15.99], [6.38, 0.3, 15.98], [6.0, -1.04, 15.99], [6.96, -2.05, 15.99], [6.58, -3.39, 16.0], [7.54, 4.33, 15.99], [7.16, 2.98, 15.99], [4.06, 0.97, 15.99], [3.67, -0.37, 15.99], [4.64, -1.38, 15.99], [4.25, 6.0, 16.0], [2.32, -0.7, 15.99], [1.93, 6.67, 15.99], [3.96, 5.72, 19.25], [2.7, -0.82, 19.25], [0.18, 7.9, 19.25], [6.48, -3.0, 19.25], [5.22, -0.82, 19.25], [1.45, 1.36, 19.25], [0.19, 3.54, 19.26], [6.48, 1.36, 19.26], [3.96, 1.36, 19.25], [2.7, 3.54, 19.25], [1.44, 5.73, 19.26], [5.22, 3.54, 19.25], [5.22, 4.99, 12.75], [3.87, 4.65, 12.77], [2.9, 5.66, 12.8], [1.55, 5.32, 12.88], [3.48, 3.31, 12.77], [2.13, 2.97, 12.8], [0.58, 6.34, 12.88], [6.76, 1.64, 12.88], [1.16, 3.97, 12.88], [7.35, -0.72, 12.88], [1.74, 1.63, 12.76], [0.38, 1.3, 12.76], [5.8, 2.65, 12.81], [4.44, 2.31, 12.77], [6.37, 0.29, 12.88], [5.02, -0.04, 12.8], [6.96, -2.06, 12.8], [5.61, -2.39, 12.76], [7.54, 4.32, 12.77], [6.19, 3.98, 12.77], [4.06, 0.96, 12.76], [2.7, 0.63, 12.74], [4.64, -1.38, 12.76], [3.28, -1.72, 12.76], [2.32, -0.71, 12.76], [0.96, 7.68, 12.8], [5.22, 5.0, 21.27], [3.96, -1.54, 21.27], [1.44, 7.18, 21.27], [0.19, 0.64, 21.27], [6.48, -1.55, 21.27], [2.7, 0.64, 21.27], [1.44, 2.82, 21.27], [0.18, 5.0, 21.27], [5.22, 0.64, 21.27], [3.96, 2.82, 21.27], [2.7, 5.0, 21.27], [6.48, 2.82, 21.27], [6.48, 4.27, 1.21], [5.22, -2.27, 1.21], [2.71, 6.45, 1.21], [1.45, -0.09, 1.21], [0.19, 2.09, 1.21], [3.96, -0.09, 1.21], [2.7, 2.09, 1.21], [1.45, 4.27, 1.2], [6.48, -0.09, 1.2], [5.22, 2.09, 1.21], [3.96, 4.27, 1.21], [0.19, 6.45, 1.2], [0.19, 7.9, 3.25], [6.48, -3.01, 3.25], [3.97, 5.72, 3.25], [2.71, -0.82, 3.25], [1.45, 1.35, 3.25], [5.23, -0.82, 3.24], [3.96, 1.36, 3.25], [2.7, 3.54, 3.24], [0.19, 3.54, 3.24], [6.48, 1.36, 3.24], [5.22, 3.54, 3.25], [1.45, 5.72, 3.24], [1.45, 7.18, 5.28], [0.19, 0.62, 5.3], [5.23, 4.99, 5.31], [3.98, -1.54, 5.29], [2.7, 0.63, 5.32], [6.49, -1.56, 5.28], [5.22, 0.64, 5.27], [3.95, 2.82, 5.29], [1.44, 2.8, 5.28], [0.19, 5.0, 5.26], [6.47, 2.82, 5.28], [2.71, 5.0, 5.27], [2.73, 6.46, 7.3], [1.45, -0.1, 7.36], [6.48, 4.26, 7.36], [5.24, -2.27, 7.34], [3.98, -0.08, 7.34], [0.19, 2.07, 7.33], [6.48, -0.1, 7.27], [5.2, 2.1, 7.3], [2.69, 2.09, 7.34], [1.45, 4.26, 7.27], [0.19, 6.45, 7.29], [3.95, 4.28, 7.34], [3.99, 5.73, 9.36], [2.76, -0.82, 9.38], [0.19, 5.12, 11.05], [6.47, -2.99, 9.39], [5.24, -0.82, 9.38], [1.46, 1.38, 9.39], [0.19, 3.52, 9.3], [6.4, 1.34, 9.25], [3.94, 1.37, 9.37], [2.69, 3.54, 9.38], [1.53, 5.7, 9.25], [5.17, 3.54, 9.38], [7.74, 3.5, 9.52]], "top_of_the_easiest_route_A": [[5.22, 5.0, 16.0], [4.83, 3.66, 16.0], [2.9, 5.67, 15.99], [2.51, 4.33, 15.99], [3.48, 3.32, 15.99], [3.09, 1.98, 15.99], [0.57, 6.34, 15.98], [0.19, 5.0, 15.98], [1.15, 3.99, 15.98], [0.77, 2.65, 15.99], [1.73, 1.64, 15.99], [1.35, 0.3, 15.99], [5.8, 2.65, 15.99], [5.41, 1.31, 15.99], [6.38, 0.3, 15.98], [6.0, -1.04, 15.99], [6.96, -2.05, 15.99], [6.58, -3.39, 16.0], [7.54, 4.33, 15.99], [7.16, 2.98, 15.99], [4.06, 0.97, 15.99], [3.67, -0.37, 15.99], [4.64, -1.38, 15.99], [4.25, 6.0, 16.0], [2.32, -0.7, 15.99], [1.93, 6.67, 15.99], [3.96, 5.72, 19.25], [2.7, -0.82, 19.25], [0.18, 7.9, 19.25], [6.48, -3.0, 19.25], [5.22, -0.82, 19.25], [1.45, 1.36, 19.25], [0.19, 3.54, 19.26], [6.48, 1.36, 19.26], [3.96, 1.36, 19.25], [2.7, 3.54, 19.25], [1.44, 5.73, 19.26], [5.22, 3.54, 19.25], [5.24, 5.0, 12.95], [3.88, 4.67, 12.92], [2.9, 5.68, 12.91], [1.56, 5.35, 12.82], [3.49, 3.33, 12.82], [2.14, 3.0, 12.78], [0.59, 6.36, 12.78], [6.79, 1.66, 12.76], [1.17, 4.01, 12.78], [7.37, -0.69, 12.82], [1.76, 1.66, 12.76], [0.4, 1.32, 12.82], [5.82, 2.66, 12.79], [4.46, 2.33, 12.79], [6.4, 0.32, 12.81], [5.05, -0.01, 12.85], [7.0, -2.03, 12.89], [5.64, -2.36, 12.98], [7.56, 4.34, 12.82], [6.21, 4.0, 12.86], [4.08, 0.99, 12.79], [2.72, 0.65, 12.78], [4.66, -1.35, 12.94], [3.29, -1.69, 12.92], [2.33, -0.69, 12.82], [0.98, 7.7, 12.79], [5.2, 5.0, 21.26], [3.95, -1.55, 21.26], [1.43, 7.18, 21.27], [0.17, 0.64, 21.27], [6.46, -1.55, 21.27], [2.69, 0.63, 21.27], [1.43, 2.81, 21.27], [0.17, 4.99, 21.27], [5.2, 0.63, 21.27], [3.95, 2.81, 21.26], [2.69, 4.99, 21.26], [6.46, 2.82, 21.27], [6.45, 4.27, 1.19], [5.2, -2.27, 1.19], [2.68, 6.45, 1.19], [1.42, -0.09, 1.2], [0.16, 2.09, 1.2], [3.94, -0.1, 1.19], [2.68, 2.08, 1.2], [1.42, 4.27, 1.2], [6.46, -0.09, 1.2], [5.2, 2.08, 1.2], [3.94, 4.26, 1.19], [0.16, 6.45, 1.2], [0.13, 7.91, 3.23], [6.44, -3.0, 3.23], [3.92, 5.72, 3.21], [2.66, -0.82, 3.22], [1.4, 1.36, 3.24], [5.19, -0.82, 3.23], [3.92, 1.34, 3.23], [2.66, 3.53, 3.23], [0.16, 3.54, 3.24], [6.44, 1.36, 3.24], [5.18, 3.53, 3.22], [1.4, 5.72, 3.22], [1.35, 7.19, 5.24], [0.13, 0.64, 5.28], [5.17, 4.99, 5.24], [3.91, -1.54, 5.24], [2.64, 0.62, 5.29], [6.44, -1.54, 5.27], [5.17, 0.62, 5.29], [3.91, 2.76, 5.24], [1.4, 2.81, 5.29], [0.14, 5.0, 5.29], [6.41, 2.8, 5.29], [2.64, 4.99, 5.23], [2.57, 6.48, 7.18], [1.37, -0.09, 7.34], [6.41, 4.26, 7.31], [5.16, -2.28, 7.24], [3.9, -0.11, 7.32], [0.14, 2.1, 7.32], [6.43, -0.09, 7.33], [5.16, 2.07, 7.35], [2.65, 2.06, 7.33], [1.41, 4.28, 7.34], [0.1, 6.46, 7.33], [3.9, 4.19, 7.19], [3.7, 5.62, 8.99], [2.65, -0.87, 9.37], [0.11, 7.9, 9.37], [6.46, -3.0, 9.28], [5.17, -0.81, 9.31], [1.4, 1.33, 9.38], [0.12, 3.54, 9.38], [6.39, 1.38, 9.38], [3.9, 1.35, 9.38], [2.61, 3.49, 9.36], [1.31, 5.72, 9.36], [5.12, 3.59, 9.37], [4.74, 6.13, 10.98]]}, "notes_on_the_results": {"doubts": ["For Pd in place of Cu, with one Cu vacancy, at the interface: in RPBE+D4, the point that the search took for its top along [-101] lies under its lowest form or another point of that route, so no barrier is given, nor any value that this route might decide.", "For Pd in place of Cu, with one Cu vacancy, at the interface: in RPBE+D4, the program warns that its dispersion energy at its highest point along [-101] may not compare with other structures'.", "For Pd in place of Cu, with one Cu vacancy, at the interface: in RPBE+D4, the point that the search took for its top along [1-21] lies under its lowest form or another point of that route, so no barrier is given, nor any value that this route might decide.", "For Pd in place of Cu, with one Cu vacancy, at the interface: in RPBE+D4, the program warns that its dispersion energy at its highest point along [1-21] may not compare with other structures'.", "For Pd as an interstitial, or on a site beside an interstitial Cu atom, at the interface: in RPBE+D4, the program warns that its dispersion energy at its lowest form may not compare with other structures'.", "For Pd as an interstitial, or on a site beside an interstitial Cu atom, at the interface: in RPBE+D4, the program warns that its dispersion energy at its highest point along [-101] may not compare with other structures'.", "For Pd as an interstitial, or on a site beside an interstitial Cu atom, at the interface: in RPBE+D4, the program warns that its dispersion energy at its highest point along [1-21] may not compare with other structures'."]}, "run_times": ["r²SCAN+rVV10 stresses of the perfect crystal, for its lattice, in the DFT code (1 atoms): 5 s on 16 vCPUs (AMD EPYC).", "search for forms and paths on the learned potential PET-MAD, 28 runs (107 to 137 atoms): 1 to 3,895 s each on 8 vCPUs (AMD EPYC, Intel Xeon).", "search for forms and paths on the learned potential PET-MAD, 2 runs (135 to 137 atoms): 1,450 to 6,432 s each on 16 vCPUs (AMD EPYC, Intel Xeon).", "force constants on the learned potential PET-MAD, from which DFT's optimiser starts, 27 runs (135 to 137 atoms): 51 to 388 s each on 8 vCPUs (AMD EPYC, Intel Xeon).", "r²SCAN+rVV10 relaxations of forms, paths and saddles in the DFT code, 33 runs (135 to 137 atoms): 13 to 302 s each on one H100.", "r²SCAN+rVV10 single point, with a search for lower electronic states, in the DFT code, 20 runs (107 to 137 atoms): 34 to 52 s each on one H100.", "rev-vdW-DF2 stresses of the perfect crystal, for its lattice, in the DFT code (1 atoms): 6 s on 16 vCPUs (AMD EPYC).", "rev-vdW-DF2 single point, with a search for lower electronic states, in the DFT code, 8 runs (135 to 137 atoms): 21 to 25 s each on one H100.", "RPBE+D4 stresses of the perfect crystal, for its lattice, in the DFT code (1 atoms): 6 s on 16 vCPUs (AMD EPYC).", "RPBE+D4 single point, with a search for lower electronic states, in the DFT code, 8 runs (135 to 137 atoms): 21 to 28 s each on one H100.", "r²SCAN+rVV10 single point, with a search for lower electronic states, in the DFT code, 2 runs (108 to 136 atoms): 32 to 34 s each on one H200.", "rev-vdW-DF2 single point, with a search for lower electronic states, in the DFT code (136 atoms): 27 s on one H200.", "RPBE+D4 single point, with a search for lower electronic states, in the DFT code (136 atoms): 23 s on one H200.", "r²SCAN+rVV10 relaxations of forms, paths and saddles in the DFT code, 7 runs (107 to 108 atoms): 148 to 434 s each on 8 vCPUs (AMD EPYC 9755).", "rev-vdW-DF2 single point, with a search for lower electronic states, in the DFT code, 5 runs (107 to 108 atoms): 473 to 833 s each on 8 vCPUs (AMD EPYC, AMD EPYC 9755).", "RPBE+D4 single point, with a search for lower electronic states, in the DFT code, 5 runs (107 to 108 atoms): 356 to 631 s each on 8 vCPUs (AMD EPYC, AMD EPYC 9755)."]}